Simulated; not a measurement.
{"material": "amorphous Sn₈₀Zn₂₀ oxide", "family": "amorphous oxide semiconductors", "design": {"base": "Sn", "second": "Zn", "second_percent": 20, "third": null, "third_percent": 0, "fourth": null, "fourth_percent": 0}, "nominal_atomic_percent": {"O": 64.29, "Sn": 28.57, "Zn": 7.14}, "method": "One cell of this glass, which learned potentials quenched from the melt and DFT then relaxed. One cell's values scatter about the glass's. Springs kept the hot anions from pairing. So fast a quench leaves more disorder than a real glass has, and the composition may really crystallise or unmix. VASP then calculated the cells in r²SCAN+rVV10 at one k-point, without spin. A cell counts as relaxed if no force is over 0.15 eV/Å. A learned potential proposes how the ions follow a strain or a field, and directions in which it slides are pinned. That can leave one cell's modulus a fifth too high. The moduli are Voigt's averages, an upper bound. Neighbours are counted within 1.32 times the cation's usual distance to its three nearest anions, and their means are over the cations. The mean bond length averages each kind of bond's median. The formation energy is from the elements' crystals and molecules, whose runs had their own cutoff and k-meshes, with no correction. The electrons' responses are plain r²SCAN's. ε∞ is from our DFT code, by perturbation theory on a 3×3×3 mesh, with the cells as VASP had relaxed them. The ions' part of κ is VASP's, with Born charges from a finite field at one k-point. The spectrum is VASP's, of independent electrons on a 3×3×3 mesh, with the empty bands raised by HSE06's shift. Tauc's line is fitted where α is 30,000 to 200,000 per cm, and no gap is given where it ends well below the cells' lowest transitions. The index is at 633 nm, from our DFT code's ε∞, with that spectrum's dispersion.", "check_against_measurements": {"summary": "Against measurements on dense films and bulk glasses of oxides and oxynitrides, this method's mean error, and its root-mean-square error in a change, were: density 1% low and 5% (45 cases); Young's modulus 18% low and 21% (29 cases); index 1% high and 3% (34 cases); dielectric constant κ 3% low and 37% (76 cases); Tauc gap 13% low and 23% (31 cases, and 1 with no value). Over amorphous materials of all sorts, they were 1% high and 2% for 50 bond lengths, and 1% high and 13% for 53 coordination numbers. No formation energy or thermal conductivity was compared. Those cases had ε∞ from VASP's finite field at one k-point, so the index and κ with our DFT code's ε∞ haven't been compared with measurements.", "properties": {"density": {"bar": "met", "least_change_taken_as_resolved": "12%"}, "Young's modulus": {"bar": "missed, with an error in a change of 21% (23% among films), against a bar of 11% and 64% for predicting no change", "least_change_taken_as_resolved": "26%"}, "refractive index": {"bar": "missed, with an error in a change of 4.1% among films, against a bar of 3.5% and 19% for predicting no change", "least_change_taken_as_resolved": "7%"}, "dielectric constant κ": {"bar": "missed, with an error in a change of 37% (45% among films), against a bar of 15% and 90% for predicting no change", "least_change_taken_as_resolved": "57%"}, "mean bond length": {"bar": "missed, with an error in a change of 2.7% among films, against a bar of 2% and 22% for predicting no change", "least_change_taken_as_resolved": "4%"}, "mean coordination number": {"bar": "missed, with an error in a change of 13% (15% among films), against a bar of 10% and 69% for predicting no change", "least_change_taken_as_resolved": "17%"}}}, "atoms_in_the_cell": {"O": 63, "Sn": 28, "Zn": 7}, "density_g_per_cm3": 6.24, "youngs_modulus_gpa": 109.131, "mean_coordination": 5.457, "mean_bond_length_angstrom": 2.054, "formation_energy_ev_per_atom": -1.693, "static_dielectric_constant": 13.133, "refractive_index": 2.127, "bulk_modulus_gpa": 107.88, "shear_modulus_gpa": 40.984, "electronic_dielectric_constant": 4.237, "hse06_gap_between_levels_at_gamma_ev": 2.036, "failures": [], "structure_from_the_learned_potential": {"cubic_cell_side_angstrom": 10.847, "positions_angstrom": {"O": [[7.394, 5.671, 9.316], [8.785, 4.338, 1.353], [8.107, 1.221, 1.901], [6.889, 0.597, 4.626], [4.4, 2.07, 5.98], [8.589, 0.28, 9.902], [0.46, 7.006, 2.584], [3.241, 6.111, 2.869], [3.541, 5.706, 0.378], [9.661, 4.274, 4.131], [10.24, 1.128, 7.861], [5.697, 2.57, 2.291], [10.135, 4.333, 9.146], [9.693, 9.33, 6.414], [4.731, 10.084, 6.771], [5.92, 9.461, 9.362], [2.603, 0.687, 0.691], [3.589, 9.173, 10.353], [2.5, 7.827, 7.596], [0.145, 9.184, 8.704], [8.124, 6.705, 2.287], [8.972, 9.31, 1.166], [4.409, 4.936, 6.606], [6.126, 4.588, 0.784], [2.484, 10.413, 8.038], [1.763, 5.242, 6.087], [1.354, 7.824, 0.218], [1.5, 8.26, 5.228], [7.456, 0.141, 7.592], [10.147, 6.693, 7.161], [9.695, 6.453, 0.161], [1.473, 9.849, 2.787], [4.616, 7.248, 5.199], [7.332, 2.507, 9.976], [5.683, 0.293, 0.598], [4.019, 0.807, 3.438], [10.455, 3.654, 6.7], [3.139, 3.176, 1.708], [6.425, 7.486, 0.158], [10.673, 1.452, 2.547], [0.274, 10.167, 0.131], [1.777, 5.437, 9.113], [4.653, 3.853, 9.092], [6.784, 3.51, 4.844], [6.178, 8.859, 2.475], [4.842, 7.121, 8.639], [7.874, 3.242, 7.546], [7.123, 8.194, 7.14], [8.633, 8.488, 9.286], [9.524, 7.382, 4.206], [7.281, 8.581, 4.786], [4.791, 1.223, 9.014], [1.216, 0.1, 5.711], [9.452, 9.97, 3.705], [5.806, 5.895, 3.198], [9.359, 1.859, 5.364], [7.618, 5.721, 5.894], [0.687, 4.592, 1.728], [3.762, 8.679, 1.878], [1.655, 2.567, 4.575], [4.321, 3.903, 4.135], [2.15, 2.497, 7.252], [10.197, 2.24, 10.676]], "Sn": [[0.436, 5.207, 7.689], [4.175, 1.436, 1.491], [6.602, 9.959, 6.068], [5.728, 5.331, 5.169], [3.723, 5.506, 9.19], [1.058, 9.185, 6.911], [6.848, 7.574, 8.999], [0.426, 1.872, 6.191], [3.925, 8.962, 8.395], [1.864, 6.251, 1.384], [8.731, 7.496, 6.028], [8.6, 3.832, 5.75], [5.336, 9.128, 0.59], [8.179, 8.612, 2.926], [10.211, 8.314, 10.583], [3.62, 1.082, 7.5], [2.087, 9.647, 0.899], [4.55, 4.609, 2.044], [4.692, 7.61, 3.266], [9.226, 2.556, 8.928], [3.008, 3.699, 5.727], [6.575, 0.619, 9.522], [7.691, 5.854, 0.501], [8.963, 1.004, 3.681], [9.811, 5.685, 2.821], [9.761, 0.566, 0.847], [5.476, 2.041, 4.274], [9.262, 10.148, 8.207]], "Zn": [[10.438, 4.217, 0.174], [1.236, 2.871, 2.602], [7.345, 2.93, 1.166], [6.477, 3.965, 8.78], [2.182, 0.292, 3.986], [2.769, 6.905, 5.847], [0.325, 8.623, 3.757]]}}, "structure_relaxed_by_dft": {"cubic_cell_side_angstrom": 10.842, "positions_angstrom": {"O": [[7.387, 5.665, 9.306], [8.787, 4.333, 1.344], [8.102, 1.212, 1.895], [6.886, 0.59, 4.628], [4.385, 2.054, 5.972], [8.586, 0.282, 9.902], [0.455, 7.007, 2.584], [3.244, 6.117, 2.882], [3.547, 5.722, 0.384], [9.627, 4.258, 4.108], [10.229, 1.14, 7.858], [5.705, 2.568, 2.295], [10.124, 4.337, 9.131], [9.678, 9.327, 6.411], [4.728, 10.071, 6.766], [5.916, 9.458, 9.36], [2.615, 0.684, 0.682], [3.583, 9.148, 10.347], [2.486, 7.819, 7.6], [0.14, 9.181, 8.7], [8.117, 6.7, 2.284], [8.977, 9.3, 1.171], [4.422, 4.915, 6.609], [6.118, 4.592, 0.785], [2.481, 10.411, 8.039], [1.779, 5.24, 6.095], [1.348, 7.819, 0.22], [1.51, 8.265, 5.217], [7.445, 0.138, 7.589], [10.179, 6.717, 7.144], [9.687, 6.451, 0.149], [1.474, 9.858, 2.782], [4.62, 7.254, 5.208], [7.326, 2.506, 9.975], [5.679, 0.287, 0.597], [4.02, 0.801, 3.432], [10.458, 3.672, 6.672], [3.137, 3.181, 1.696], [6.41, 7.476, 0.157], [10.671, 1.449, 2.548], [0.282, 10.171, 0.125], [1.775, 5.423, 9.118], [4.64, 3.836, 9.099], [6.78, 3.502, 4.847], [6.178, 8.864, 2.47], [4.84, 7.115, 8.625], [7.87, 3.234, 7.541], [7.12, 8.182, 7.134], [8.621, 8.49, 9.284], [9.518, 7.362, 4.209], [7.26, 8.568, 4.774], [4.792, 1.224, 9.01], [1.203, 0.098, 5.718], [9.445, 9.961, 3.714], [5.811, 5.901, 3.202], [9.353, 1.854, 5.36], [7.623, 5.715, 5.899], [0.695, 4.593, 1.725], [3.754, 8.664, 1.886], [1.651, 2.56, 4.569], [4.317, 3.902, 4.127], [2.141, 2.507, 7.253], [10.205, 2.243, 10.671]], "Sn": [[0.441, 5.21, 7.686], [4.179, 1.444, 1.489], [6.599, 9.948, 6.061], [5.731, 5.327, 5.171], [3.723, 5.5, 9.194], [1.047, 9.172, 6.905], [6.841, 7.57, 8.994], [0.424, 1.875, 6.19], [3.918, 8.958, 8.387], [1.869, 6.259, 1.394], [8.727, 7.49, 6.025], [8.593, 3.825, 5.747], [5.328, 9.119, 0.59], [8.177, 8.605, 2.925], [10.206, 8.314, 10.579], [3.604, 1.092, 7.508], [2.088, 9.642, 0.897], [4.547, 4.614, 2.047], [4.702, 7.618, 3.277], [9.214, 2.556, 8.936], [3.01, 3.693, 5.717], [6.57, 0.614, 9.521], [7.683, 5.851, 0.499], [8.963, 1.001, 3.674], [9.805, 5.679, 2.809], [9.766, 0.572, 0.845], [5.475, 2.031, 4.274], [9.256, 10.151, 8.204]], "Zn": [[10.453, 4.221, 0.161], [1.237, 2.87, 2.595], [7.348, 2.935, 1.169], [6.469, 3.959, 8.772], [2.179, 0.297, 3.996], [2.768, 6.907, 5.842], [0.324, 8.628, 3.752]]}}, "run_times": ["melt and quench on the learned potential PET-MAD-S 1.6, 6 runs (98 to 101 atoms): 2,398 to 4,044 s each on 16 vCPUs (AMD EPYC, Intel Xeon).", "r²SCAN response to a field in our DFT code, 4 runs (98 to 101 atoms): 26 to 33 s each on one H100."]}